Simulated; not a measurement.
{"formula": "Cs2S", "space_group": "Pnma", "property": "refractive index and optical absorption", "method": {"name": "r²SCAN+rVV10 by independent particles, moved to HSE06's gap, without excitons, local fields, phonons or spin–orbit coupling", "program": "dft", "known_error": "In our tests on 54 crystals with direct gaps over 1.2 eV, it missed the refractive index measured below the gap by 3% on average, while Abbe numbers were about a quarter too high, and absorption near the edge was often only half the measured."}, "notes": ["The onsets share the error of HSE06's gap. In our tests on 150 semiconductors to which it gave 1 to 4 eV, HSE06 missed the measured gap by 0.3 eV on average, and was up to about 1 eV too narrow in ionic ones.", "The remaining notes are on the crystal's structure and ground state.", "The gap in r²SCAN+rVV10 is typically 20 to 30% too narrow, by our tests."], "values": {"refractive_index_at_long_wavelengths": 1.98, "electronic_permittivity": 3.91, "refractive_index_at_589_nm": 2.07, "refractive_index_at_589_nm_by_polarisation": {"along a": 2.06, "along b": 2.05, "along c": 2.1}, "birefringence_at_long_wavelengths": 0.032, "birefringence_at_589_nm": 0.045, "abbe_number": 14, "onset_of_direct_absorption_at_1_per_μm_eV": 3.55, "onset_above_band_gap_eV": 0.29, "onset_of_direct_absorption_at_10_per_μm_eV": 4.08, "direct_absorption_at_589_nm_per_μm": 0, "efficiency_of_an_ideal_solar_cell_0.5_μm_thick_by_direct_absorption_percent": 1.0}, "structure": {"cell": {"a": 8.416, "b": 5.356, "c": 10.377}, "sites": [["Cs", "4c", 0.0268, 0.25, 0.1769], ["Cs", "4c", 0.1495, 0.25, 0.5731], ["S", "4c", 0.2419, 0.25, 0.8897]], "relaxed_in": "r²SCAN+rVV10", "starting_structure": "a measured one from the Crystallography Open Database"}, "ground_state": {"method": "r²SCAN+rVV10", "program": "dft", "energy_above_hull_meV_per_atom": 0, "magnetic_order": "none"}, "notes_on_the_results": {"notes": ["Every transition is moved up by 0.46 eV, which makes the least direct gap 3.30 eV, as in HSE06. The band gap in HSE06 is 3.26 eV, and without phonons nothing is absorbed between the two.", "The transition across r²SCAN+rVV10's least direct gap, at Γ, is forbidden or nearly so: its Kane energy 2|p|²/m is under 0.01 eV. The first transition at that point whose mean Kane energy is 1 eV or more lies 0.22 eV higher.", "Some polarisation reaches 1 per μm at 3.52 eV, and at 3.68 eV all of them do, a spread of 0.16 eV. By axis, it is first reached at 3.52 eV along a, 3.58 eV along b and 3.68 eV along c.", "Up to 10 eV, the mean ε₂, smoothed, has a peak of 7.2 at 4.9 eV."]}, "run_times": {"this_property": ["HSE06 single point with band energies (12 atoms, 45 k-points, bands at 8 k-points): 22 s on 32 vCPUs (AMD EPYC).", "r²SCAN+rVV10 single point with independent-particle optics, 2 runs (12 atoms, 54 k-points): 21 s (1 k-point for the optics, 31 empty bands) and 8.2 min (79 empty bands) on 4 vCPUs (AMD EPYC).", "Together these used 46 vCPU-minutes."]}}